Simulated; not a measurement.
{"formula": "CaIr2Sb2", "space_group": "P4/nmm", "property": "plasma frequency and Fermi velocity", "method": {"name": "r²SCAN", "program": "The DFT code and BoltzTraP2 26.3.1", "known_error": "In our tests on 28 metals, its plasma frequencies missed the measured ones by 13% in the median and were mostly too high, most of all in the magnets Fe and FeSn, at 1.7 and 2.6 times the measured."}, "notes": ["BoltzTraP2 interpolated the bands from 105 irreducible k-points. The sums over the Fermi surface are at 300 K, without spin–orbit coupling. The plasma frequency is Drude's, unscreened. All electrons are taken to have one mean free path λ, which isn't calculated. Correlations that make electrons heavier are left out."], "structure": {"origin_choice": 2, "cell": {"a": 4.433, "c": 10.822}, "sites": [["Ca", "2c", 0.25, 0.25, 0.2452], ["Ir", "2a", 0.75, 0.25, 0], ["Ir", "2c", 0.25, 0.25, 0.6274], ["Sb", "2b", 0.75, 0.25, 0.5], ["Sb", "2c", 0.25, 0.25, 0.8648]], "relaxed_in": "r²SCAN", "starting_structure": "a calculated one from the Alexandria database"}, "values": {"plasma_frequency_eV": 3.71, "rms_fermi_velocity_1e5_m_per_s": 5.29, "resistivity_times_mean_free_path_1e-16_ohm_m2": 19.9, "lowest_plasma_frequency_eV": 2.05, "highest_plasma_frequency_eV": 4.3, "resistivity_times_mean_free_path_along_best_axis_1e-16_ohm_m2": 15.0, "resistivity_times_mean_free_path_along_worst_axis_1e-16_ohm_m2": 57.3}, "ground_state": {"method": "r²SCAN", "program": "dft", "energy_above_hull_meV_per_atom": 78, "magnetic_order": "none"}, "notes_on_the_results": {"notes": ["The plasma frequency is 4.30 eV in the ab plane and 2.05 along c, with a root mean square of 3.71. On their own k-mesh, these sums have 0.40 states per eV and atom at the Fermi level.", "The resistivity times λ is 15.0 × 10⁻¹⁶ Ω m² in the ab plane and 57.3 along c, with a harmonic mean of 19.9."]}, "run_times": {"this_property": ["r²SCAN single point with band energies (10 atoms, 200 k-points, bands at 50 k-points): 22 s on 4 vCPUs (AMD EPYC).", "r²SCAN single point with band energies, 2 runs (10 atoms, 200 k-points): 11 s (bands at 105 k-points) and 28 s (bands at 320 k-points) on 16 vCPUs.", "BoltzTraP2, band interpolation and Boltzmann transport, 2 runs (10 atoms, 8 bands): 4 s (50 irreducible k-points) and 5 s (105 irreducible k-points) on 4 vCPUs (AMD EPYC).", "Together these used 12 vCPU-minutes."]}}